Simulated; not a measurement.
{"formula": "Sr2Ru2Rh3B4", "space_group": "Fmmm", "property": "Mössbauer parameters", "of": {"nucleus": "99Ru"}, "method": {"name": "r²SCAN", "program": "dft", "known_error": "In our tests its isomer shifts missed 11 measured ones by 0.06 mm/s on average, of a range of 1.9."}, "notes": ["The parameters are for atoms at rest. Velocities are for the γ ray of 89.4 keV. The coupling is eQVzz, for the excited level's tabulated quadrupole moment Q of +231 mb (Stone, IAEA, INDC(NDS)-0833, 2021).", "The isomer shift is against Ru metal, from the density at the nucleus by a straight line that is fitted to the measured shifts of 11 sites. Four of those are complex ions, which we calculated in salts of our own choice. We haven't compared this nucleus's calculated couplings with measured ones."], "values": {"sites": {"Ru": {"isomer_shift_mm_per_s": -0.06, "quadrupole_coupling_mm_per_s": 1.06, "Vzz_1e21_V_per_m2": 13.6, "asymmetry": 0.35, "Vzz_axis": "along b"}}}, "structure": {"cell": {"a": 5.6, "b": 9.998, "c": 11.316}, "sites": [["Sr", "8i", 0, 0, 0.3571], ["Ru", "8f", 0.25, 0.25, 0.25], ["Rh", "4a", 0, 0, 0], ["Rh", "8e", 0.25, 0.25, 0], ["B", "16m", 0, 0.1712, 0.1308]], "relaxed_in": "r²SCAN", "starting_structure": "a calculated one, made by putting other elements into a structure from the Materials Project or the Crystallography Open Database and relaxing it with the learned potential PET-OMat"}, "ground_state": {"method": "r²SCAN", "program": "dft", "energy_above_hull_meV_per_atom": 16, "magnetic_order": "none"}, "notes_on_the_results": {"notes": ["By Löwdin's projections, Ru's d orbitals hold 7.30 electrons, and dxy + dx²−y² − (dxz + dyz)/2 − dz² is −0.34, with z along the axis of Vzz. These counts move charge from anions to cations, so they compare only between sites with like neighbours, and to about 0.03 electron. A positive imbalance makes Vzz more positive, but uneven p orbitals, which aren't counted, often outweigh it."]}, "run_times": {"this_property": ["r²SCAN single point with electric field gradients, 2 runs (11 atoms): 9 s (640 k-points) and 15 s (1,372 k-points) on 16 vCPUs (AMD EPYC).", "r²SCAN single point (11 atoms, 640 k-points): 10 s on 16 vCPUs (AMD EPYC).", "Together these used 9.1 vCPU-minutes."]}}